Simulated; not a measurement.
{"formula": "MoIr", "space_group": "Pmma", "property": "lattice thermal conductivity", "of": {"temperature_K": 300}, "method": {"name": "the phonons' Boltzmann equation with three-phonon, four-phonon and isotope scattering but none by electrons, and wave-like tunnelling between branches, on forces from r²SCAN", "program": "The DFT code, phono3py 4.13 and FourPhonon 1.3, with our own scripts for the force constants", "known_error": "In our test on six metals, against the lattice's part in published calculations that have the electrons' scattering, three came within 15% and three were about 2 to 4 times too high, and four carbides and nitrides that we checked for their high values were 4 to 9 times too high."}, "notes": ["The conductivity is a mean over directions, for the perfect lattice as it is at 0 K, whether or not that survives to this temperature.", "The force constants were fitted to the forces in 128 randomly displaced supercells, without the long-range forces of Born charges, which need a gap.", "In r²SCAN the crystal has no gap, or one of under 0.1 eV. Heat that electrons carry, which is most of a good metal's, is left out, and so is their scattering of phonons. In our test, InAs, InSb and black phosphorus, whose calculated gaps are under 0.1 eV, came within 13% of their measured conductivities. Cu, TiC and θ-TaN came within 15% of the lattice's part in published calculations that have that scattering, but W was 4 times as high. Al was about 2 to 3.5 times as high as published even without it.", "The strongest bonds set the cubic forces' share, which says little of a loosely held atom.", "The carriers' medians are weighted by the heat that each mode carries, and that of the free path needn't be the product of the other two. These medians follow whichever modes still carry the heat, so more scattering can raise them.", "The carriers' speed along a direction is only its part that way, and the figures that name no direction are of the mean.", "Branches are counted from the lowest at each wavevector.", "The phonons' mesh has 3,887 wavevectors, and a listed mode's share of the heat is that of all its equivalent wavevectors together. The modes nearest Γ also stand for the longer waves that the mesh misses, so their shares, and those of the lowest frequencies, depend on the mesh.", "The grains' walls are taken to scatter every phonon.", "The heat capacity and the diffusivity too are the vibrations' alone.", "The supercells' electrons are smeared by 0.2 eV, which weakens any anomaly that comes from the Fermi surface.", "Wavevectors q are in the reciprocal axes of the conventional cell.", "The values leave out spin–orbit coupling."], "caution": "Some of these results are doubtful; see the notes after them.", "structure": {"cell": {"a": 4.43, "b": 2.76, "c": 4.819}, "sites": [["Mo", "2e", 0.25, 0, 0.1707], ["Ir", "2f", 0.25, 0.5, 0.6756]], "relaxed_in": "r²SCAN", "starting_structure": "a measured one from the Crystallography Open Database"}, "values": {"conductivity_W_per_m_K": 21, "conductivity_by_axis_W_per_m_K": {"a": 18, "b": 30, "c": 14}, "isotopically_pure_conductivity_W_per_m_K": 25, "conductivity_in_100_nm_grains_W_per_m_K": 14, "lattice_thermal_diffusivity_mm2_per_s": 7.8, "isochoric_heat_capacity_MJ_per_m3_K": 2.66, "heat_carriers": {"median_free_path_nm": 36, "median_speed_km_per_s": 1.9, "median_lifetime_ps": 20, "percent_of_heat_capacity_that_carries_half_the_heat": 6.3}, "heat_carriers_along_the_best_direction": {"median_speed_km_per_s": 1.7, "median_lifetime_ps": 21, "percent_of_heat_capacity_that_carries_half_the_heat": 3.8}, "heat_carriers_along_the_worst_direction": {"median_speed_km_per_s": 1.6, "median_lifetime_ps": 21, "percent_of_heat_capacity_that_carries_half_the_heat": 1.8}, "frequency_below_which_heat_is_carried_cm-1": {"50%": 123, "90%": 172}, "percent_of_heat_by_frequency_cm-1": {"0 to 20": 3, "20 to 40": 8, "40 to 60": 8, "60 to 80": 9, "80 to 100": 9, "100 to 120": 11, "120 to 140": 15, "140 to 160": 20, "160 to 180": 11, "180 to 200": 4, "over 200": 2}, "percent_of_heat_by_branch": {"1": 14, "2": 15, "3": 23, "4": 11, "5": 13, "6": 10, "7 to 12": 14}, "modes_that_carry_the_most_heat": [{"branch": 3, "at": "q = (0, 1/23, 0)", "equivalent_wavevectors": 2, "frequency_cm-1": 31, "speed_km_per_s": 5.9, "lifetime_ps": 110, "percent_of_heat": 1.2}, {"branch": 3, "at": "q = (1/13, 1/23, 1/13)", "equivalent_wavevectors": 8, "frequency_cm-1": 54, "speed_km_per_s": 5.5, "lifetime_ps": 38, "percent_of_heat": 1.2}, {"branch": 3, "at": "q = (0, 0, 1/13)", "equivalent_wavevectors": 2, "frequency_cm-1": 31, "speed_km_per_s": 5.7, "lifetime_ps": 110, "percent_of_heat": 1.2}, {"branch": 3, "at": "q = (0, 1/23, 1/13)", "equivalent_wavevectors": 4, "frequency_cm-1": 42, "speed_km_per_s": 5.5, "lifetime_ps": 62, "percent_of_heat": 1.1}, {"branch": 3, "at": "q = (1/13, 0, 1/13)", "equivalent_wavevectors": 4, "frequency_cm-1": 45, "speed_km_per_s": 5.6, "lifetime_ps": 38, "percent_of_heat": 0.7}, {"branch": 1, "at": "q = (0, 1/23, 0)", "equivalent_wavevectors": 2, "frequency_cm-1": 17, "speed_km_per_s": 3.1, "lifetime_ps": 210, "percent_of_heat": 0.7}, {"branch": 3, "at": "q = (1/13, 0, 0)", "equivalent_wavevectors": 2, "frequency_cm-1": 36, "speed_km_per_s": 6.0, "lifetime_ps": 45, "percent_of_heat": 0.6}, {"branch": 3, "at": "q = (1/13, 1/23, 0)", "equivalent_wavevectors": 4, "frequency_cm-1": 46, "speed_km_per_s": 5.8, "lifetime_ps": 31, "percent_of_heat": 0.6}], "heat_capacity_weighted_anharmonic_linewidth_percent_of_frequency": 0.35, "cubic_forces_at_classical_thermal_displacements_percent_of_harmonic": 12, "four_phonon_percent_of_heat_carrying_phonons_scattering": 11, "tunnelling_percent_of_conductivity": 0}, "ground_state": {"method": "r²SCAN", "program": "dft", "energy_above_hull_meV_per_atom": 0, "magnetic_order": "none"}, "notes_on_the_results": {"notes": ["Its phonons live so long that scattering by electrons, which is left out, may well dominate. So the conductivity may be several times too high, and fall too fast with temperature.", "The conductivity would be 16% higher without four-phonon scattering, and 5% lower in the relaxation-time approximation.", "Our own correction for the longest sound waves, which phono3py's mesh samples poorly, gives 5% of the conductivity.", "A separate calculation of its harmonic spectrum, by frozen waves, found no imaginary mode at its own wavevectors."]}, "run_times": {"this_property": ["Drawing of randomly displaced supercells: 1 s on 4 vCPUs (AMD EPYC).", "r²SCAN single point, 116 runs: from 9 s (20 atoms, 60 k-points) to 2.2 min (32 atoms, 100 k-points) on 16 vCPUs, summing to 48 min.", "r²SCAN single point, 16 runs (16 atoms): from 19 s (4×4×4 k-mesh) to 71 s (75 k-points) on 4 vCPUs, summing to 12 min.", "phono3py and FourPhonon, phonon Boltzmann transport with three-phonon scattering and randomly sampled four-phonon processes, after a fit of force constants to given forces (4 atoms, 3,887 three-phonon q-points): 5.4 min on 16 vCPUs (Intel Xeon).", "Together these used 15 vCPU-hours."]}}